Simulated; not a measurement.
{"title": "an adsorbed RuO taking F from the terrace, and leaving as RuOF, on Ru(0001) with 9 F on the cell's terrace", "sort": "a metal adatom's uptake of a ligand, and its desorption", "process": "chemical etching, by neutral molecules or atoms in a vacuum, with no ions, light or solvent", "equation": "*RuO + *F → RuOF(g)", "notation": "A star marks an atom or group that is bound to the metal, and (g) one molecule in the gas. The adatom is written with every ligand that touches it, whether or not that also touches the terrace.", "surface": "Ru(0001), with one Ru adatom as *RuO, and 9 further F on the terrace in each cell (8.9 per nm²). A learned potential relaxed 240 arrangements, and DFT 3 of the lowest that have just those ligands on the adatom, a further F near it and a whole terrace. The lowest that kept those ligands and the terrace in DFT began the search for paths. But the energies count from a form that r²SCAN+rVV10 puts about 0.21 eV lower. It came from a later check, which compared the minima that DFT had already met with any new ones that a learned potential proposed and DFT relaxed, with the further F at any distance. Another may be lower still.", "series": [{"series": "A metal's adatom takes a ligand from the terrace and desorbs (the element that it takes: F; the atoms of that element that it already has: 0; its other ligands, which are O atoms: 1; the atoms of that element on the cell's terrace: 9)", "what_changes": "the metal and its face", "here": "Ru on Ru(0001)"}, {"series": "A metal's adatom takes a ligand from the terrace and desorbs (the metal and its face: Ru on Ru(0001); the element that it takes: F; its other ligands, which are O atoms: 1; the atoms of that element on the cell's terrace: 9)", "what_changes": "the atoms of that element that it already has", "here": 0}, {"series": "A metal's adatom takes a ligand from the terrace and desorbs (the metal and its face: Ru on Ru(0001); the element that it takes: F; the atoms of that element that it already has: 0; the atoms of that element on the cell's terrace: 9)", "what_changes": "its other ligands, which are O atoms", "here": 1}, {"series": "A metal's adatom takes a ligand from the terrace and desorbs (the metal and its face: Ru on Ru(0001); the element that it takes: F; the atoms of that element that it already has: 0; its other ligands, which are O atoms: 1)", "what_changes": "the atoms of that element on the cell's terrace", "here": 9}], "method": {"slab": "The slab was cut from the bulk crystal, with 4 atomic layers. The lowest 2 are held at the bulk's places. For this record DFT relaxed all but the 32 held atoms of the slab's 75 (Ru₆₅OF₉), in a periodic cell of 10.79 by 10.79 Å at 120° (1.01 nm²) that is 22.5 Å high.", "dft": "Plane-wave PAW DFT, with a cutoff of 570 eV (around which the plane waves fade out), a 3×3 mesh of k-points shifted from Γ by 0.5 and 0.5 of a step, Gaussian smearing of 0.2 eV and a dipole correction. Each gas is one molecule in a box, at the same cutoff. Structures were converged on r²SCAN+rVV10's own forces, to 0.03 eV/Å unless a doubt says otherwise, by our optimiser, in which a learned potential only chooses the next point. Each energy is then a single point with a search for lower electronic states, magnetic ones included. The values in rev-vdW-DF2 and RPBE are such single points on r²SCAN+rVV10's structures, and not those methods' own minima or saddles. RPBE has no dispersion term, so can put a state that dispersion binds, as it does a large adsorbed molecule, far too high.", "search": "Paths were searched with the potential PET-MAD (PET-MAD-S 1.6, learned from r²SCAN without spin), with D3(BJ) added. From 8 choices of reacting atoms it relaxed 406 poses with the bonds half made, tried to climb from 51 of them to saddles, and drove the bonds from 40 other starts, and found 47 paths, repeats included. The choices were of these sorts: with F pulled along the terrace; with F pulled off the terrace. 5 of the lowest paths were then tried in DFT. The record gives the lowest, preferring those without side reactions. Each saddle has a negative curvature in DFT, and was followed down on both sides. A lower path, or another reaction altogether, may exist. Beside those counts, a second search from 67 new starts, with another learned potential, offered DFT two further paths. The path that is given came from it.", "zero_point_terms": "They are harmonic, from the vibrations of 8 atoms at and around the reacting bonds, with all the others held.", "warnings": "The optimiser's points go through the program's interface for dynamics, which can warn of a trajectory's energy whenever the search jumps to an unrelated structure. A real change of electronic state at a given structure shows against its single point, and is then listed as a doubt."}, "known_errors": ["This sort of step hasn't been checked against measurements. In a related check of 14 measured bonds of H, O, Cl and I atoms to metals, r²SCAN+rVV10 overbound by a mean 12% (28% in the four with a halogen), where RPBE erred by 5%.", "In 25 such steps whose site and path were searched again, from other seeds and harder, the barrier moved by a mean 0.09 eV (16%). It fell by 0.1 to 0.2 eV in four, and rose by 0.1 to 0.5 eV in six. ", "Energies are electronic ones, extrapolated to no smearing, with no zero-point, thermal or entropy terms and no spin–orbit coupling. They hold for this slab and coverage, and the slab's size wasn't varied for this case.", "The adatom stands for one that a step edge, an ion or earlier etching has supplied, and the cost of making it isn't included. Real metals often etch through a thicker reacted layer, or as dimers and trimers, which weren't calculated."], "doubts": ["The leaving molecule has an open shell, for which semilocal DFT without spin–orbit coupling is less sure. That bears only on the energies to the gas.", "Some of these results are doubtful; see the notes after them."], "reacting_bonds": {"mechanism_searched": "The adatom binds one more F, which may also stay bound to the terrace. The path ends at the adsorbed RuOF, if that has a minimum, and the desorption is then given only as an energy.", "bonds_to_form": ["Ru65–F70"], "bonds_free_to_break_or_stay": ["Ru62–F70", "Ru51–F70"]}, "outcome": "One saddle was found on the path. The step's largest rise is from the path's end to the products apart. The barrier counts from before a move of 4.4 Å to the path's start, whose own saddle wasn't located. At the path's end the new ligand is clear of the terrace.", "values": [{"quantity": "barrier", "definition": "The energy of the saddle less that of the surface before the step.", "eV": {"r²SCAN+rVV10": 0.02, "rev-vdW-DF2": 0.03, "RPBE": 0.0}, "agreement": "The slab's 2 methods with dispersion span 0.01 eV.", "zero_point_term_to_add_eV": {"r²SCAN+rVV10": 0.0}}, {"quantity": "reverse barrier", "definition": "The energy of the saddle less that of the path's end.", "eV": {"r²SCAN+rVV10": 1.1, "rev-vdW-DF2": 1.17, "RPBE": 1.33}, "agreement": "The slab's 2 methods with dispersion span 0.07 eV, or 6% of r²SCAN+rVV10's value.", "zero_point_term_to_add_eV": {"r²SCAN+rVV10": -0.02}}, {"quantity": "largest rise", "definition": "Each method's own largest rise from one state to a later one, between the reactants and the products, among the states that it calculated. In r²SCAN+rVV10 it's from the path's end to the products apart.", "eV": {"r²SCAN+rVV10": 4.57, "rev-vdW-DF2": 4.52, "RPBE": 3.2}, "agreement": "The slab's 2 methods with dispersion span 0.05 eV, or 1% of r²SCAN+rVV10's value.", "zero_point_term_to_add_eV": {"r²SCAN+rVV10": -0.06}}, {"quantity": "reaction energy", "definition": "The energy of the products apart less that of the surface before the step. It's negative where the step releases energy. The surface after is the lowest of 3 relaxed forms.", "eV": {"r²SCAN+rVV10": 3.48, "rev-vdW-DF2": 3.39, "RPBE": 1.88}, "agreement": "The slab's 2 methods with dispersion agree on the sign, and span 0.09 eV, or 3% of r²SCAN+rVV10's value. RPBE, without dispersion, has the same sign as r²SCAN+rVV10.", "zero_point_term_to_add_eV": {"r²SCAN+rVV10": -0.04}}, {"quantity": "reaction energy before anything leaves", "definition": "The energy of the path's end less that of the surface before the step. The path's end may not be the adsorbed product's lowest form.", "eV": {"r²SCAN+rVV10": -1.08, "rev-vdW-DF2": -1.14, "RPBE": -1.32}, "agreement": "The slab's 2 methods with dispersion agree on the sign, and span 0.06 eV, or 6% of r²SCAN+rVV10's value. RPBE, without dispersion, has the same sign as r²SCAN+rVV10.", "zero_point_term_to_add_eV": {"r²SCAN+rVV10": 0.02}}, {"quantity": "desorption energy of what leaves", "definition": "The energy of the products apart less that of the path's end. It includes the surface's relaxation afterwards, and no barrier to it was searched for. The path's end may not be the adsorbed product's lowest form.", "eV": {"r²SCAN+rVV10": 4.57, "rev-vdW-DF2": 4.52, "RPBE": 3.2}, "agreement": "The slab's 2 methods with dispersion agree on the sign, and span 0.05 eV, or 1% of r²SCAN+rVV10's value. RPBE, without dispersion, has the same sign as r²SCAN+rVV10.", "zero_point_term_to_add_eV": {"r²SCAN+rVV10": -0.06}}], "rate_constants": {"about": "log₁₀ of rates in s⁻¹ over one saddle at one site, by harmonic transition-state theory. Each takes its method's energies, and r²SCAN+rVV10's quantum vibrations of the atoms that the zero-point terms cover, with those under 50 cm⁻¹ raised to that. The spread is that of the methods with dispersion. It isn't the whole error, since tunnelling, other paths, anharmonic motion and the other atoms' entropy are left out. None is given where a barrier is too low for the theory, or from a molecule that the method binds by under 3kT. They haven't been checked against measurements, and aren't rates of growth or etching.", "tables": [{"of": "Backwards from the path's end over the saddle.", "rates": [{"celsius": 25, "log10_per_second": {"r²SCAN+rVV10": -6.0, "rev-vdW-DF2": -7.0, "RPBE": -9.8}, "spread_in_decades": 1.0}, {"celsius": 250, "log10_per_second": {"r²SCAN+rVV10": 2.0, "rev-vdW-DF2": 1.4, "RPBE": -0.2}, "spread_in_decades": 0.6}, {"celsius": 600, "log10_per_second": {"r²SCAN+rVV10": 6.2, "rev-vdW-DF2": 5.9, "RPBE": 4.9}, "spread_in_decades": 0.3}]}]}, "notes": ["In the surface after the step the other adsorbed F atoms are in the lowest arrangement that was relaxed for this record, so the energies to the gas include their rearranging.", "A separate search found no form of the adsorbed product that lies more than 0.05 eV below the path's end in r²SCAN+rVV10.", "In rev-vdW-DF2 the atoms' moments differ much from r²SCAN+rVV10's in the surface before the step, the saddle, the path's end and the leaving gas.", "RPBE's values are less sure, since the program warned of the leaving gas (changed spin).", "In RPBE the atoms' moments differ much from r²SCAN+rVV10's in the surface before the step, the saddle, the path's end and the leaving gas."], "states": {"about": "All of these are r²SCAN+rVV10's, unless a key names another method. An atom's number is its place in the cell, and a bonded neighbour is any atom within about 1.3 times the sum of the covalent radii, which at a saddle can be a mere contact. Energies count from the surface before the step, with any arriving gas far away. An imaginary wavenumber is from DFT's curvature along a direction that the optimiser's model gave, so its size is a lower limit. Atoms' moments are Hirshfeld's. Where a molecule has no bound empty level, its LUMO is a state of its box. A d band's centre is taken from 10 eV below the Fermi level to 5 eV above. The dipole is the whole cell's, and is positive where its positive end is on top.", "in_order": [{"state": "the surface before the step", "is": "a minimum", "energy_eV": 0.0, "lengths_Å": {"Ru65–F70": 4.25, "Ru62–F70": 5.75, "Ru51–F70": 5.68}, "bonded_neighbours_Å": {"Ru51": "F74 2.12, 9 Ru at 2.52 to 2.76", "Ru62": "F73 2.17, F74 2.20, 9 Ru at 2.58 to 2.79", "Ru65": "O66 1.83, Ru55 2.29, Ru59 2.43, Ru60 2.57", "F70": "Ru54 2.13, Ru49 2.25, Ru53 2.31"}, "bader_charges_e": {"Ru51": 0.25, "Ru62": 0.41, "Ru65": 0.61, "F70": -0.62}, "moments_muB": {"cell": 0.84, "Ru51": -0.04, "Ru62": -0.03, "Ru65": 0.87, "F70": 0.0}, "work_function_eV": 6.58, "d_band_centres_from_the_fermi_level_eV": {"Ru51": -1.84, "Ru62": -1.82, "Ru65": -1.75}, "dipole_e_Å": -0.82}, {"state": "the path's start", "is": "a minimum", "energy_eV": 0.0, "lengths_Å": {"Ru65–F70": 2.9, "Ru62–F70": 2.17, "Ru51–F70": 3.8}, "other_bonds_since_the_reactants": "Ru49–F69, Ru50–F75, Ru51–F71, Ru52–F68, Ru52–F72, Ru53–F68, Ru54–Ru65, Ru55–F73 and 13 more formed, and Ru49–F70, Ru49–F72, Ru50–F68, Ru51–F74, Ru52–F75, Ru53–F70, Ru53–F71, Ru54–F70 and 14 more parted"}, {"state": "the saddle", "is": "a saddle", "energy_eV": 0.02, "lengths_Å": {"Ru65–F70": 2.52, "Ru62–F70": 2.52, "Ru51–F70": 4.15}, "angles_deg": {"Ru62–F70–Ru65": 130, "Ru51–F70–Ru65": 131}, "imaginary_wavenumber_per_cm": 127, "bonded_neighbours_Å": {"Ru51": "F71 1.90, 9 Ru at 2.56 to 2.72", "Ru62": "F75 2.28, 9 Ru at 2.53 to 2.72", "Ru65": "O66 1.84, Ru54 2.28, Ru58 2.44, Ru59 2.58", "F70": "Ru58 2.03"}, "bader_charges_e": {"Ru51": 0.39, "Ru62": 0.3, "Ru65": 0.68, "F70": -0.64}, "moments_muB": {"cell": 0.86, "Ru51": 0.0, "Ru62": -0.03, "Ru65": 0.98, "F70": 0.02}, "work_function_eV": 6.61, "dipole_e_Å": -0.84, "other_bonds_since_the_reactants": "Ru49–F69, Ru50–F75, Ru51–F71, Ru52–F68, Ru52–F72, Ru53–F68, Ru54–Ru65, Ru55–F73 and 13 more formed, and Ru49–F70, Ru49–F72, Ru50–F68, Ru51–F74, Ru52–F75, Ru53–F70, Ru53–F71, Ru54–F70 and 14 more parted"}, {"state": "the path's end", "is": "a minimum", "energy_eV": -1.08, "lengths_Å": {"Ru65–F70": 1.83, "Ru62–F70": 5.24, "Ru51–F70": 6.85}, "bonded_neighbours_Å": {"Ru51": "F71 1.90, 9 Ru at 2.56 to 2.71", "Ru62": "F75 2.22, 9 Ru at 2.54 to 2.76", "Ru65": "O66 1.81, F70 1.83, Ru54 2.39, Ru58 2.40, Ru59 2.76", "F70": "Ru65 1.83"}, "bader_charges_e": {"Ru51": 0.38, "Ru62": 0.22, "Ru65": 0.94, "F70": -0.54}, "moments_muB": {"cell": 0.05, "Ru51": -0.01, "Ru62": -0.02, "Ru65": 0.66, "F70": 0.07}, "work_function_eV": 6.92, "dipole_e_Å": -1.01, "other_bonds_since_the_reactants": "Ru49–F69, Ru50–F75, Ru51–F71, Ru52–F68, Ru52–F72, Ru53–F68, Ru54–Ru65, Ru55–F73 and 12 more formed, and Ru49–F70, Ru49–F72, Ru50–F68, Ru51–F74, Ru52–F75, Ru53–F70, Ru53–F71, Ru54–F70 and 14 more parted"}, {"state": "the surface after the step", "is": "a minimum", "bonded_neighbours_Å": {"Ru51": "F73 2.09, 9 Ru at 2.55 to 2.74", "Ru62": "F71 2.13, 9 Ru at 2.54 to 2.77"}, "bader_charges_e": {"Ru51": 0.24, "Ru62": 0.24}, "work_function_eV": 6.85, "dipole_e_Å": -0.98}, {"state": "the leaving gas", "is": "a molecule of RuOF", "lengths_Å": {"Ru65–F70": 1.86}, "bonded_neighbours_Å": {"Ru65": "O66 1.68, F70 1.86", "F70": "Ru65 1.86"}, "bader_charges_e": {"Ru65": 1.27, "F70": -0.61}, "moments_muB": {"molecule": 3.0, "Ru65": 2.47, "O66": 0.44}, "homo_lumo_gap_eV": {"r²SCAN+rVV10": 1.51}}]}, "structures": {"about": "Positions in Å of the reacting groups and the atoms that hold them, with the vacuum along +z. The minima and saddles are r²SCAN+rVV10's. The slab is periodic in its plane, so two bonded atoms may be printed a cell apart.", "the path's start": "Ru51 9.44 5.43 12.29; Ru54 2.53 3.05 12.35; Ru58 5.53 3.06 12.39; Ru59 4.04 5.51 12.36; Ru62 8.05 3.13 12.31; Ru65 3.89 3.62 14.10; O66 4.00 5.44 14.30; F70 6.78 3.35 14.04", "the saddle": "Ru51 9.44 5.43 12.29; Ru54 2.54 3.06 12.37; Ru58 5.54 3.06 12.37; Ru59 4.04 5.51 12.36; Ru62 8.08 3.12 12.30; Ru65 3.91 3.61 14.10; O66 3.95 5.43 14.29; F70 6.41 3.32 14.18", "the path's end": "Ru51 9.44 5.42 12.29; Ru54 2.60 3.06 12.35; Ru58 5.49 3.06 12.35; Ru59 4.04 5.45 12.33; Ru62 8.06 3.09 12.29; Ru65 4.04 3.44 14.22; O66 4.05 5.24 14.25; F70 4.04 2.13 15.51"}, "notes_on_the_results": {"doubts": ["The single point of the surface before the step has a force of 0.48 eV/Å, where the run that made its structure had 0.01. That run had no spin, and the single point has moments.", "The single point of the path's start has a force of 0.47 eV/Å, where the run that made its structure had 0.02. That run had no spin, and the single point has moments.", "The single point of the saddle has a force of 0.62 eV/Å, where the run that made its structure had 0.01. That run had no spin, and the single point has moments.", "The single point of the path's end has a force of 0.37 eV/Å, where the run that made its structure had 0.03. That run had no spin, and the single point has moments."]}, "run_times": ["search for an adatom's site with the learned potential PET-MAD and D3(BJ), 2 runs (75 atoms): 402 to 409 s each on 16 vCPUs (Intel Xeon).", "r²SCAN+rVV10 relaxation, with the learned potential PET-MAD choosing the steps, 11 runs (72 to 75 atoms): 153 to 2,442 s each on 16 vCPUs (AMD EPYC, AMD EPYC 9755, Intel Xeon).", "r²SCAN+rVV10 single point, with a search for lower electronic states, 14 runs (72 to 75 atoms): 1,137 to 3,157 s each on 16 vCPUs (AMD EPYC, AMD EPYC 9755, Intel Xeon, Intel Xeon 6975P-C).", "r²SCAN+rVV10 relaxations of a molecule in the DFT code, from several shapes and spins (3 atoms): 2,573 s on 8 vCPUs (AMD EPYC).", "starts for a second search with the learned potential PET-MAD and D3(BJ), 2 runs (75 atoms): 266 to 519 s each on 8 vCPUs (AMD EPYC).", "searches for saddles and their ends with a learned potential, and not DFT, 2 runs (75 atoms): 32 to 37 s each on one shared H100.", "single points on a second search's paths with the learned potential PET-MAD and D3(BJ), 2 runs (75 atoms): 36 to 62 s each on 4 vCPUs (AMD EPYC, Intel Xeon).", "search for the step's paths with the learned potential PET-MAD and D3(BJ), 2 runs (75 atoms): 1,328 to 1,406 s each on 16 vCPUs (AMD EPYC).", "r²SCAN+rVV10 search for saddles and their ends in the DFT code, with the learned potential PET-MAD choosing the steps (75 atoms): 3,264 s on 16 vCPUs (AMD EPYC).", "relaxations with the learned potential PET-MAD and D3(BJ) (72 atoms): 378 s on 8 vCPUs (AMD EPYC).", "r²SCAN+rVV10 relaxation of a molecule in the DFT code, with the learned potential PET-MAD choosing the steps, 3 runs (3 atoms): 172 to 565 s each on 8 vCPUs (AMD EPYC).", "r²SCAN+rVV10 single point of a molecule in the DFT code, with a search for lower electronic states, 2 runs (3 atoms): 93 to 163 s each on 8 vCPUs (AMD EPYC).", "rev-vdW-DF2 single point of a molecule in the DFT code, with a search for lower electronic states (3 atoms): 149 s on 8 vCPUs (AMD EPYC).", "RPBE single point of a molecule in the DFT code, with a search for lower electronic states (3 atoms): 66 s on 8 vCPUs (AMD EPYC).", "rev-vdW-DF2 single point, with a search for lower electronic states, 2 runs (75 atoms): 591 to 1,153 s each on 16 vCPUs (AMD EPYC 9755, Intel Xeon Platinum 8488C).", "RPBE single point, with a search for lower electronic states, 2 runs (75 atoms): 441 to 557 s each on 16 vCPUs (AMD EPYC 9755, Intel Xeon 6975P-C).", "rev-vdW-DF2 single points on 3 structures in the DFT code, with a search for lower electronic states (75 atoms): 1,650 s on 16 vCPUs (AMD EPYC 9755).", "RPBE single points on 3 structures in the DFT code, with a search for lower electronic states (75 atoms): 1,160 s on 16 vCPUs (Intel Xeon 6975P-C).", "r²SCAN+rVV10 force constants by finite differences in the DFT code, 4 runs (72 to 75 atoms): 1,597 to 5,499 s each on 16 vCPUs (AMD EPYC, AMD EPYC 9755, Intel Xeon).", "r²SCAN+rVV10 force constants by finite differences in the DFT code (3 atoms): 283 s on 8 vCPUs (AMD EPYC)."]}